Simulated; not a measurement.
{"material": "amorphous Zn₆₃Hf₂₈Ga₉ oxide", "family": "amorphous oxide semiconductors", "design": {"base": "Zn", "second": "Hf", "second_percent": 28, "third": "Ga", "third_percent": 9, "fourth": null, "fourth_percent": 0}, "nominal_atomic_percent": {"Ga": 3.87, "Hf": 12.04, "O": 56.99, "Zn": 27.1}, "method": "One cell of this glass, which learned potentials quenched from the melt and DFT then relaxed. One cell's values scatter about the glass's. Springs kept the hot anions from pairing. So fast a quench leaves more disorder than a real glass has, and the composition may really crystallise or unmix. VASP then calculated the cells in r²SCAN+rVV10 at one k-point, without spin. A cell counts as relaxed if no force is over 0.15 eV/Å. A learned potential proposes how the ions follow a strain or a field, and directions in which it slides are pinned. That can leave one cell's modulus a fifth too high. The moduli are Voigt's averages, an upper bound. Neighbours are counted within 1.32 times the cation's usual distance to its three nearest anions, and their means are over the cations. The mean bond length averages each kind of bond's median. The formation energy is from the elements' crystals and molecules, whose runs had their own cutoff and k-meshes, with no correction. The electrons' responses are plain r²SCAN's. ε∞ is from our DFT code, by perturbation theory on a 3×3×3 mesh, with the cells as VASP had relaxed them. The ions' part of κ is VASP's, with Born charges from a finite field at one k-point. The spectrum is VASP's, of independent electrons on a 3×3×3 mesh, with the empty bands raised by HSE06's shift. Tauc's line is fitted where α is 30,000 to 200,000 per cm, and no gap is given where it ends well below the cells' lowest transitions. The index is at 633 nm, from our DFT code's ε∞, with that spectrum's dispersion.", "check_against_measurements": {"summary": "Against measurements on dense films and bulk glasses of oxides and oxynitrides, this method's mean error, and its root-mean-square error in a change, were: density 1% low and 5% (45 cases); Young's modulus 18% low and 21% (29 cases); index 1% high and 3% (34 cases); dielectric constant κ 3% low and 37% (76 cases); Tauc gap 13% low and 23% (31 cases, and 1 with no value). Over amorphous materials of all sorts, they were 1% high and 2% for 50 bond lengths, and 1% high and 13% for 53 coordination numbers. No formation energy or thermal conductivity was compared. Those cases had ε∞ from VASP's finite field at one k-point, so the index and κ with our DFT code's ε∞ haven't been compared with measurements.", "properties": {"density": {"bar": "met", "least_change_taken_as_resolved": "12%"}, "Young's modulus": {"bar": "missed, with an error in a change of 21% (23% among films), against a bar of 11% and 64% for predicting no change", "least_change_taken_as_resolved": "26%"}, "refractive index": {"bar": "missed, with an error in a change of 4.1% among films, against a bar of 3.5% and 19% for predicting no change", "least_change_taken_as_resolved": "7%"}, "dielectric constant κ": {"bar": "missed, with an error in a change of 37% (45% among films), against a bar of 15% and 90% for predicting no change", "least_change_taken_as_resolved": "57%"}, "mean bond length": {"bar": "missed, with an error in a change of 2.7% among films, against a bar of 2% and 22% for predicting no change", "least_change_taken_as_resolved": "4%"}, "mean coordination number": {"bar": "missed, with an error in a change of 13% (15% among films), against a bar of 10% and 69% for predicting no change", "least_change_taken_as_resolved": "17%"}}}, "atoms_in_the_cell": {"Ga": 4, "Hf": 12, "O": 57, "Zn": 27}, "density_g_per_cm3": 6.912, "youngs_modulus_gpa": 112.668, "mean_coordination": 4.884, "mean_bond_length_angstrom": 2.029, "formation_energy_ev_per_atom": -2.357, "static_dielectric_constant": 15.597, "refractive_index": 2.053, "bulk_modulus_gpa": 109.228, "shear_modulus_gpa": 42.418, "electronic_dielectric_constant": 4.078, "hse06_gap_between_levels_at_gamma_ev": 3.641, "failures": [], "structure_from_the_learned_potential": {"cubic_cell_side_angstrom": 10.738, "positions_angstrom": {"Ga": [[1.519, 5.773, 7.096], [6.381, 3.862, 6.694], [0.299, 1.146, 7.104], [4.317, 3.33, 10.004]], "Hf": [[6.723, 9.077, 8.942], [9.245, 9.053, 0.957], [7.028, 0.292, 2.537], [9.653, 10.7, 4.186], [4.031, 8.99, 0.885], [9.843, 8.612, 6.531], [4.126, 7.907, 7.523], [4.322, 5.303, 1.785], [9.321, 3.903, 8.681], [7.245, 3.485, 3.307], [1.208, 0.154, 1.048], [1.027, 9.125, 9.1]], "O": [[1.533, 3.303, 3.564], [8.013, 5.518, 8.623], [0.583, 2.157, 0.792], [4.382, 1.232, 7.328], [5.911, 10.648, 4.396], [8.677, 7.045, 1.9], [2.237, 8.698, 10.716], [5.636, 9.714, 1.93], [10.482, 2.116, 8.541], [1.13, 6.171, 5.244], [8.628, 3.756, 1.887], [0.212, 9.266, 4.963], [10.104, 4.979, 10.22], [4.978, 1.653, 10.24], [5.714, 7.203, 8.574], [5.655, 9.267, 7.081], [9.006, 6.993, 5.551], [2.878, 4.547, 6.51], [0.336, 7.571, 7.829], [8.625, 4.281, 4.605], [6.095, 2.024, 2.279], [10.63, 4.812, 7.295], [0.427, 9.029, 1.91], [7.519, 8.558, 0.03], [2.112, 5.662, 1.045], [2.709, 6.562, 8.354], [8.343, 8.179, 7.973], [6.068, 4.947, 2.666], [4.835, 9.479, 9.829], [8.468, 0.379, 1.065], [8.522, 9.456, 2.958], [3.172, 0.132, 1.502], [10.649, 10.192, 7.705], [8.355, 2.599, 9.959], [2.707, 9.349, 7.806], [1.91, 1.639, 6.469], [8.012, 3.106, 7.236], [6.173, 5.598, 6.195], [6.124, 2.878, 5.158], [2.646, 3.533, 9.208], [0.565, 0.562, 3.01], [10.221, 1.43, 5.511], [8.484, 9.861, 5.666], [3.652, 5.614, 3.667], [10.446, 7.825, 10.416], [7.425, 0.202, 8.777], [8.253, 1.471, 3.745], [6.468, 7.74, 3.975], [3.922, 7.594, 5.617], [3.053, 8.437, 2.908], [4.72, 5.071, 10.434], [5.604, 3.597, 8.398], [3.586, 3.374, 1.265], [10.45, 10.309, 10.398], [4.871, 7.185, 1.23], [2.925, 0.007, 4.56], [2.017, 0.419, 9.705]], "Zn": [[2.537, 7.143, 4.316], [1.575, 9.523, 3.618], [1.314, 2.254, 9.691], [3.236, 2.89, 7.309], [4.381, 9.604, 3.812], [9.154, 5.381, 1.082], [2.405, 4.458, 4.706], [8.416, 7.408, 3.79], [6.128, 5.463, 9.185], [8.762, 2.611, 5.555], [4.407, 1.607, 1.47], [2.641, 5.498, 9.907], [9.593, 6.73, 9.104], [3.919, 0.336, 9.123], [10.047, 5.302, 5.384], [6.638, 7.764, 1.842], [5.469, 1.166, 5.748], [3.007, 10.705, 6.468], [9.138, 0.725, 9.445], [7.529, 6.639, 7.001], [6.675, 9.148, 5.439], [5.276, 6.32, 4.65], [1.681, 1.61, 4.385], [9.249, 2.234, 0.959], [1.15, 7.356, 1.019], [6.657, 1.957, 9.125], [1.641, 3.624, 1.698]]}}, "structure_relaxed_by_dft": {"cubic_cell_side_angstrom": 10.699, "positions_angstrom": {"Ga": [[1.452, 5.815, 7.103], [6.318, 3.868, 6.644], [0.331, 1.137, 7.065], [4.292, 3.304, 9.999]], "Hf": [[6.697, 9.046, 8.909], [9.229, 9.018, 0.959], [6.985, 0.265, 2.563], [9.676, 10.675, 4.117], [4.017, 8.964, 0.92], [9.836, 8.577, 6.474], [4.128, 7.864, 7.44], [4.281, 5.281, 1.795], [9.26, 3.877, 8.625], [7.206, 3.467, 3.314], [1.216, 0.145, 1.002], [1.055, 9.054, 9.053]], "O": [[1.501, 3.307, 3.582], [7.956, 5.489, 8.555], [0.59, 2.152, 0.773], [4.408, 1.246, 7.313], [5.894, 10.573, 4.371], [8.644, 7.017, 1.888], [2.195, 8.741, 0.029], [5.662, 9.657, 1.866], [10.415, 2.093, 8.492], [1.074, 6.164, 5.217], [8.612, 3.746, 1.914], [0.254, 9.237, 4.921], [10.046, 4.952, 10.156], [4.972, 1.631, 10.212], [5.704, 7.177, 8.51], [5.635, 9.248, 7.043], [8.933, 6.974, 5.519], [2.858, 4.608, 6.54], [0.346, 7.493, 7.769], [8.539, 4.236, 4.651], [6.097, 2.02, 2.262], [10.572, 4.756, 7.258], [0.404, 9.005, 1.933], [7.513, 8.5, 0.008], [2.115, 5.647, 1.065], [2.703, 6.606, 8.356], [8.335, 8.163, 7.941], [6.028, 4.964, 2.732], [4.81, 9.406, 9.784], [8.502, 0.362, 1.122], [8.482, 9.403, 2.974], [3.163, 0.138, 1.491], [10.657, 10.129, 7.657], [8.303, 2.587, 9.928], [2.731, 9.303, 7.779], [1.953, 1.671, 6.466], [7.919, 3.053, 7.211], [6.072, 5.617, 6.175], [6.017, 2.891, 5.103], [2.626, 3.554, 9.197], [0.626, 0.582, 2.984], [10.237, 1.42, 5.459], [8.515, 9.88, 5.658], [3.599, 5.58, 3.673], [10.433, 7.78, 10.371], [7.397, 0.202, 8.73], [8.214, 1.46, 3.774], [6.392, 7.759, 3.953], [3.907, 7.731, 5.474], [3.037, 8.39, 2.858], [4.729, 5.044, 10.431], [5.518, 3.596, 8.344], [3.577, 3.353, 1.282], [10.414, 10.246, 10.333], [4.838, 7.141, 1.22], [3.005, 0.004, 4.564], [2.007, 0.422, 9.637]], "Zn": [[2.463, 7.103, 4.257], [1.642, 9.549, 3.598], [1.296, 2.261, 9.626], [3.28, 2.933, 7.308], [4.416, 9.293, 4.036], [9.124, 5.358, 1.068], [2.364, 4.443, 4.747], [8.346, 7.407, 3.763], [6.093, 5.436, 9.153], [8.695, 2.508, 5.551], [4.401, 1.588, 1.497], [2.638, 5.496, 9.879], [9.495, 6.724, 9.09], [3.92, 0.324, 9.092], [9.973, 5.262, 5.365], [6.621, 7.734, 1.763], [5.408, 1.152, 5.675], [3.021, 10.683, 6.472], [9.11, 0.71, 9.403], [7.465, 6.641, 6.961], [6.74, 9.149, 5.452], [5.286, 6.246, 4.541], [1.752, 1.61, 4.373], [9.221, 2.229, 0.954], [1.154, 7.339, 1.069], [6.615, 1.955, 9.039], [1.622, 3.592, 1.713]]}}, "run_times": ["r²SCAN response to a field in our DFT code, 4 runs (100 atoms): 30 to 51 s each on one H100."]}